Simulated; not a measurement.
{"formula": "RbAg2Br6", "space_group": "C2/m", "property": "orbital make-up of the electronic states", "method": {"name": "r²SCAN+rVV10, with Löwdin's projections of the states", "program": "our DFT code", "known_error": "In our tests on 61 crystals, our DFT code and VASP agreed within 0.05 eV on a centre and 1 point on a share nine times in ten, but another choice of orbitals often changes a share by 10 to 60% of itself, and typically moves a centre by 0.1 eV, or by 0.3 for an early metal's d and 0.7 for a metal's p."}, "notes": ["Our DFT code projects the states on free atoms' orbitals, made orthogonal by Löwdin's method, and our own script averages over energy, so counts and shares are approximate.", "A shell's centre is the mean energy of the middle 80% of its filled states, over all its element's atoms, and its marks are the means around their 10% and 90% points. Its count includes its share of the bonds, so a formally empty shell has one too.", "Energies are from the Fermi level, and states are counted down to −12 eV, or −17 for Rb 4p and Br 4p. A shell may have gaps between its marks, so its centre is a mean and needn't be a level. Weight in a distant band can pull a mark far out, and the centre too.", "Densities of states are of both spins, and are converged to about 5%, except beside narrow peaks and in dips. Those at the Fermi level are averaged over about 0.1 eV, so beside a steep edge they take in its tail.", "The empty d shell of Rb isn't projected on, though those of Ca, Sr and Ba are. So the other atoms' figures take in part of that weight, and can read up to about a fifth higher than they would beside one of those three.", "The rest of the states lies in shells that aren't named, such as most elements' outer s, or in no orbital, as between the atoms. Most metals' empty p shells aren't projected on, so their neighbours' counts and shares take in part of that weight.", "These states are calculated without spin–orbit coupling, which would split Br 4p and Rb 4p."], "caution": "The crystal's structure or ground state is in some doubt; see the notes after the results.", "values": {"filled_shells": {"Rb 4p": {"electrons_per_atom": 6.0, "centre_eV": -10.06, "lower_mark_eV": -10.1, "upper_mark_eV": -10.0}, "Ag 4d": {"electrons_per_atom": 9.7, "centre_eV": -3.45, "lower_mark_eV": -4.7, "upper_mark_eV": -1.7}, "Br 4p": {"electrons_per_atom": 5.3, "centre_eV": -2.63, "lower_mark_eV": -5.1, "upper_mark_eV": -1.0}}, "states_at_the_fermi_level_per_eV_per_atom": 0.3, "mean_states_per_eV_per_atom_in_ranges_from_the_fermi_level": {"−1.5 to 0 eV": 0.71, "−0.3 to 0 eV": 0.24, "0 to 0.3 eV": 0.37, "0 to 1.5 eV": 0.22}, "shares_at_the_fermi_level_percent": {"Br 4p": 68, "Ag 4d": 30, "the rest": 2}, "states_at_the_fermi_level_per_eV_per_atom_of_its_element": {"Ag 4d": 0.4, "Br 4p": 0.31}}, "structure": {"cell": {"a": 14.651, "b": 5.391, "c": 13.261, "beta": 144.44}, "sites": [["Rb", "2a", 0, 0, 0], ["Ag", "4i", 0.4093, 0, 0.6862], ["Br", "4i", 0.1253, 0, 0.3561], ["Br", "4i", 0.3429, 0, -0.0137], ["Br", "4i", 0.419, 0, 0.3562]], "relaxed_in": "r²SCAN+rVV10", "starting_structure": "a calculated one from the Alexandria database"}, "ground_state": {"method": "r²SCAN+rVV10", "program": "our DFT code", "energy_above_hull_meV_per_atom": 120, "magnetic_order": "none"}, "notes_on_the_results": {"notes": ["Within 1.5 eV of the Fermi level the density of states, per eV and atom and averaged over about 0.1 eV, is highest (1.56) at the lower end of that range. Within 1.5 eV of the Fermi level it is lowest (0.000) at the upper end of that range.", "The remaining notes are on the crystal's structure and ground state.", "The crystal's relaxation moved far from the starting structure.", "By the formula's charges, there are holes on its Ag or its anions, which r²SCAN+rVV10 may spread too far. So the real crystal may have moments or a gap, as most other salts with such holes do in our calculations."]}, "run_times": {"this_property": ["Our DFT code, r²SCAN+rVV10 single point with density of states (9 atoms, 245 k-points, 1,521-point k-mesh for the density of states): 76 s on 16 vCPUs (Intel Xeon)."]}}